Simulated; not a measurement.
{"formula": "Sc2NiP2", "space_group": "P6_3/mmc", "property": "orbital make-up of the electronic states", "method": {"name": "r²SCAN, with Löwdin's projections of the states", "program": "our DFT code", "known_error": "In our tests on 61 crystals, our DFT code and VASP agreed within 0.05 eV on a centre and 1 point on a share nine times in ten, but another choice of orbitals often changes a share by 10 to 60% of itself, and typically moves a centre by 0.1 eV, or by 0.3 for an early metal's d and 0.7 for a metal's p."}, "notes": ["Our DFT code projects the states on free atoms' orbitals, made orthogonal by Löwdin's method, and our own script averages over energy, so counts and shares are approximate.", "A shell's centre is the mean energy of the middle 80% of its filled states, over all its element's atoms, and its marks are the means around their 10% and 90% points. Its count includes its share of the bonds, so a formally empty shell has one too.", "Energies are from the Fermi level, and states are counted down to −12 eV, or −17 for Sc 3d and P 3p. A shell may have gaps between its marks, so its centre is a mean and needn't be a level. Weight in a distant band can pull a mark far out, and the centre too.", "Densities of states are of both spins, and are converged to about 5%, except beside narrow peaks and in dips. Those at the Fermi level are averaged over about 0.1 eV, so beside a steep edge they take in its tail.", "The rest of the states lies in shells that aren't named, such as most elements' outer s, or in no orbital, as between the atoms. Most metals' empty p shells aren't projected on, so their neighbours' counts and shares take in part of that weight.", "The d shell of Sc is wide enough to take in part of the neighbours' states, so its weight in the filled states and at the Fermi level can be too high."], "values": {"filled_shells": {"Sc 3d": {"electrons_per_atom": 1.8, "centre_eV": -2.74, "lower_mark_eV": null, "upper_mark_eV": -0.6}, "Ni 3d": {"electrons_per_atom": 8.9, "centre_eV": -2.11, "lower_mark_eV": -4.2, "upper_mark_eV": -0.8}, "P 3p": {"electrons_per_atom": 4.1, "centre_eV": -3.55, "lower_mark_eV": -5.6, "upper_mark_eV": -1.2}}, "states_at_the_fermi_level_per_eV_per_atom": 0.35, "mean_states_per_eV_per_atom_in_ranges_from_the_fermi_level": {"−1.5 to 0 eV": 0.6, "−0.3 to 0 eV": 0.23, "0 to 0.3 eV": 0.39, "0 to 1.5 eV": 0.33}, "shares_at_the_fermi_level_percent": {"Sc 3d": 62, "Ni 3d": 18, "P 3p": 10, "the rest": 10}, "states_at_the_fermi_level_per_eV_per_atom_of_its_element": {"Sc 3d": 0.54, "Ni 3d": 0.32, "P 3p": 0.084}}, "structure": {"cell": {"a": 3.794, "c": 13.083}, "sites": [["Sc", "4f", "1/3", "2/3", 0.6141], ["Ni", "2b", 0, 0, 0.25], ["P", "2a", 0, 0, 0], ["P", "2c", "1/3", "2/3", 0.25]], "relaxed_in": "r²SCAN", "starting_structure": "a calculated one from the Alexandria database"}, "ground_state": {"method": "r²SCAN", "program": "our DFT code", "energy_above_hull_meV_per_atom": 19, "magnetic_order": "none"}, "notes_on_the_results": {"notes": ["Part of Sc 3d lies far down, among the s bands, which pull its lower mark down to −7.7 eV, so that isn't given as a value.", "Within 1.5 eV of the Fermi level the density of states, per eV and atom and averaged over about 0.1 eV, is highest (1.57) at −0.70 eV. It stays above half of that from −0.88 to −0.58 eV. Within 1.5 eV of the Fermi level it is lowest (0.16) at +1.15 eV."]}, "run_times": {"this_property": ["Our DFT code, r²SCAN single point with density of states (10 atoms, 363 k-points, 2,000-point k-mesh for the density of states): 11 s on 16 vCPUs (AMD EPYC)."]}}